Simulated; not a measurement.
{"material": "amorphous Al₄₉Y₃₆Si₁₅ oxide", "family": "silicate glasses and oxynitrides", "design": {"base": "Al", "second": "Si", "second_percent": 15, "third": "Y", "third_percent": 36, "fourth": null, "fourth_percent": 0, "nitrogen": 0}, "nominal_atomic_percent": {"Al": 19.03, "O": 61.17, "Si": 5.83, "Y": 13.98}, "method": "One cell of this glass, which learned potentials quenched from the melt and DFT then relaxed. One cell's values scatter about the glass's. Springs kept the hot anions from pairing. So fast a quench leaves more disorder than a real glass has, and the composition may really crystallise or unmix. VASP then calculated the cells in r²SCAN+rVV10 at one k-point, without spin. A cell counts as relaxed if no force is over 0.15 eV/Å. A learned potential proposes how the ions follow a strain or a field, and directions in which it slides are pinned. That can leave one cell's modulus a fifth too high. The moduli are Voigt's averages, an upper bound. Neighbours are counted within 1.32 times the cation's usual distance to its three nearest anions, and their means are over the cations. The mean bond length averages each kind of bond's median. The formation energy is from the elements' crystals and molecules, whose runs had their own cutoff and k-meshes, with no correction. The electrons' responses are plain r²SCAN's. The spectrum is of independent electrons on a finer mesh, with the empty bands raised by HSE06's shift. Tauc's line is fitted where α is 30,000 to 200,000 per cm, and no gap is given where it ends well below the cells' lowest transitions. The index is at 633 nm, from ε∞ in a finite field, with that spectrum's dispersion.", "check_against_measurements": {"summary": "Against measurements on dense films and bulk glasses of oxides and oxynitrides, this method's mean error, and its root-mean-square error in a change, were: density 1% low and 5% (45 cases); Young's modulus 18% low and 21% (29 cases); index 1% high and 3% (34 cases); dielectric constant κ 3% low and 37% (76 cases); Tauc gap 13% low and 23% (31 cases, and 1 with no value). Over amorphous materials of all sorts, they were 1% high and 2% for 50 bond lengths, and 1% high and 13% for 53 coordination numbers. No formation energy or thermal conductivity was compared.", "properties": {"density": {"bar": "met", "least_change_taken_as_resolved": "12%"}, "Young's modulus": {"bar": "missed, with an error in a change of 21% (23% among films), against a bar of 11% and 64% for predicting no change", "least_change_taken_as_resolved": "26%"}, "refractive index": {"bar": "missed, with an error in a change of 4.1% among films, against a bar of 3.5% and 19% for predicting no change", "least_change_taken_as_resolved": "7%"}, "dielectric constant κ": {"bar": "missed, with an error in a change of 37% (45% among films), against a bar of 15% and 90% for predicting no change", "least_change_taken_as_resolved": "57%"}, "Tauc gap": {"bar": "missed, with an error in a change of 23%, against a bar of 9% and 39% for predicting no change", "least_change_taken_as_resolved": "26%"}, "mean bond length": {"bar": "missed, with an error in a change of 2.7% among films, against a bar of 2% and 22% for predicting no change", "least_change_taken_as_resolved": "4%"}, "mean coordination number": {"bar": "missed, with an error in a change of 13% (15% among films), against a bar of 10% and 69% for predicting no change", "least_change_taken_as_resolved": "17%"}}}, "atoms_in_the_cell": {"Al": 20, "O": 63, "Si": 6, "Y": 14}, "density_g_per_cm3": 3.917, "youngs_modulus_gpa": 121.991, "mean_coordination": 5.075, "mean_bond_length_angstrom": 2.026, "formation_energy_ev_per_atom": -3.421, "bulk_modulus_gpa": 96.958, "shear_modulus_gpa": 47.272, "failures": [], "structure_from_the_learned_potential": {"cubic_cell_side_angstrom": 10.803, "positions_angstrom": {"Al": [[9.406, 6.044, 4.084], [10.141, 4.149, 8.056], [8.61, 2.169, 9.749], [3.35, 1.346, 4.049], [4.309, 4.337, 3.668], [5.622, 6.776, 9.713], [7.12, 3.802, 5.516], [6.786, 4.313, 10.697], [1.533, 2.99, 3.048], [7.398, 10.119, 1.341], [3.678, 9.372, 7.137], [4.337, 0.183, 1.217], [7.267, 4.713, 2.979], [5.037, 6.863, 2.111], [3.409, 8.849, 10.089], [9.198, 8.686, 4.698], [0.739, 8.183, 0.736], [1.05, 4.408, 5.602], [0.815, 10.442, 5.468], [5.018, 4.208, 8.095]], "O": [[0.677, 9.583, 1.772], [8.613, 2.666, 5.546], [0.177, 0.744, 6.792], [4.221, 0.257, 2.958], [6.961, 2.762, 9.902], [1.154, 8.644, 5.049], [6.321, 4.311, 6.938], [4.088, 2.746, 8.452], [8.268, 3.151, 3.182], [7.95, 0.514, 9.269], [1.424, 6.06, 5.906], [4.068, 9.906, 8.812], [1.637, 8.489, 9.982], [1.826, 3.032, 4.896], [2.246, 10.333, 6.824], [0.612, 7.787, 7.656], [6.978, 7.212, 8.683], [1.913, 7.157, 1.659], [4.095, 1.543, 0.176], [6.04, 0.227, 0.778], [10.22, 10.698, 10.316], [3.895, 5.423, 2.174], [2.297, 5.052, 0.013], [0.881, 3.797, 7.237], [1.674, 1.32, 9.065], [10.158, 7.189, 0.368], [8.949, 5.387, 2.442], [7.897, 5.262, 4.806], [7.692, 8.562, 5.553], [7.038, 8.974, 2.534], [10.641, 2.225, 3.456], [8.179, 5.423, 10.641], [10.325, 4.494, 4.613], [1.906, 0.321, 4.214], [3.811, 5.374, 7.479], [3.502, 9.53, 0.866], [4.252, 8.006, 3.169], [8.346, 0.62, 1.96], [6.456, 3.896, 1.56], [1.48, 2.12, 1.479], [5.839, 7.19, 0.591], [1.293, 4.68, 2.397], [9.333, 9.259, 8.4], [5.949, 3.691, 4.109], [3.94, 7.289, 9.526], [9.322, 2.595, 8.231], [9.648, 2.655, 0.26], [6.491, 0.609, 4.557], [9.841, 10.258, 5.023], [6.448, 6.29, 2.944], [3.464, 2.877, 3.113], [9.054, 5.418, 7.528], [9.904, 7.159, 5.564], [4.938, 9.953, 6.058], [9.338, 7.677, 3.286], [5.512, 4.984, 9.638], [8.112, 9.151, 0.031], [3.682, 5.375, 4.895], [6.395, 1.115, 7.142], [0.03, 5.159, 9.383], [5.449, 7.005, 5.808], [3.235, 7.701, 6.749], [4.17, 1.574, 5.611]], "Si": [[2.363, 5.595, 1.55], [4.011, 6.358, 6.14], [0.655, 7.454, 6.065], [8.868, 10.05, 9.717], [9.507, 3.077, 4.2], [5.532, 0.681, 5.857]], "Y": [[2.076, 6.326, 8.701], [8.79, 0.791, 6.75], [5.55, 1.124, 9.321], [9.232, 6.885, 9.13], [2.221, 1.929, 7.062], [8.047, 7.246, 1.507], [10.192, 4.707, 0.704], [2.478, 2.705, 10.434], [2.458, 9.188, 3.005], [6.608, 1.83, 2.595], [5.918, 8.81, 4.358], [0.801, 10.166, 8.597], [7.403, 6.619, 6.609], [10.501, 0.829, 1.56]]}}, "structure_relaxed_by_dft": {"cubic_cell_side_angstrom": 10.787, "positions_angstrom": {"Al": [[9.396, 6.019, 4.091], [10.127, 4.12, 8.041], [8.565, 2.151, 9.709], [3.376, 1.373, 4.033], [4.324, 4.337, 3.648], [5.615, 6.782, 9.711], [7.104, 3.79, 5.529], [6.759, 4.29, 10.692], [1.52, 3.003, 3.04], [7.377, 10.066, 1.304], [3.661, 9.366, 7.114], [4.342, 0.192, 1.219], [7.251, 4.677, 2.982], [5.037, 6.874, 2.12], [3.383, 8.851, 10.092], [9.205, 8.689, 4.67], [0.72, 8.174, 0.737], [1.051, 4.4, 5.578], [0.83, 10.457, 5.438], [5.007, 4.209, 8.1]], "O": [[0.646, 9.571, 1.781], [8.589, 2.658, 5.544], [0.17, 0.751, 6.769], [4.356, 0.36, 2.957], [6.922, 2.755, 9.869], [1.131, 8.651, 5.051], [6.308, 4.316, 6.945], [4.069, 2.748, 8.439], [8.249, 3.114, 3.172], [7.93, 0.492, 9.259], [1.429, 6.059, 5.771], [4.01, 9.905, 8.797], [1.619, 8.474, 9.978], [1.824, 3.012, 4.89], [2.246, 10.344, 6.777], [0.621, 7.713, 7.649], [6.974, 7.201, 8.678], [1.907, 7.172, 1.677], [4.093, 1.569, 0.207], [6.019, 0.155, 0.697], [10.216, 10.661, 10.293], [3.888, 5.443, 2.183], [2.28, 5.065, 0.039], [0.896, 3.821, 7.225], [1.681, 1.323, 9.053], [10.156, 7.14, 0.377], [8.933, 5.348, 2.453], [7.882, 5.242, 4.804], [7.708, 8.598, 5.552], [7.042, 8.947, 2.535], [10.629, 2.21, 3.458], [8.159, 5.391, 10.645], [10.304, 4.469, 4.612], [1.945, 0.321, 4.161], [3.803, 5.383, 7.486], [3.456, 9.548, 0.887], [4.256, 8.027, 3.171], [8.309, 0.594, 1.926], [6.421, 3.862, 1.567], [1.418, 2.2, 1.44], [5.83, 7.21, 0.6], [1.285, 4.71, 2.443], [9.335, 9.232, 8.36], [5.942, 3.664, 4.117], [3.931, 7.294, 9.531], [9.307, 2.568, 8.203], [9.575, 2.628, 0.257], [6.548, 0.616, 4.599], [9.844, 10.275, 4.963], [6.43, 6.251, 2.94], [3.436, 2.901, 3.092], [9.051, 5.401, 7.516], [9.872, 7.151, 5.565], [4.931, 9.954, 6.054], [9.35, 7.646, 3.279], [5.491, 4.99, 9.644], [8.125, 9.096, 0.016], [3.718, 5.355, 4.899], [6.381, 1.123, 7.163], [0.027, 5.096, 9.39], [5.456, 7.02, 5.816], [3.219, 7.698, 6.723], [4.186, 1.595, 5.598]], "Si": [[2.351, 5.606, 1.576], [4.016, 6.357, 6.138], [0.652, 7.43, 6.046], [8.862, 10.014, 9.684], [9.482, 3.056, 4.196], [5.539, 0.694, 5.863]], "Y": [[2.066, 6.306, 8.734], [8.76, 0.744, 6.694], [5.529, 1.104, 9.315], [9.227, 6.854, 9.129], [2.235, 1.944, 7.05], [8.052, 7.208, 1.51], [10.182, 4.653, 0.718], [2.489, 2.732, 10.401], [2.419, 9.139, 3.011], [6.583, 1.79, 2.593], [5.927, 8.824, 4.363], [0.809, 10.168, 8.572], [7.415, 6.632, 6.601], [10.463, 0.832, 1.551]]}}, "run_times": ["melt and quench on the learned potential PET-MAD-S 1.6 (with VASP's single points, to correct its pressure), 6 runs (98 to 103 atoms): 3,761 to 7,733 s each on 4 vCPUs (AMD EPYC, Intel Xeon).", "r²SCAN+rVV10 relaxation in VASP, 6 runs (98 to 103 atoms): 472 to 958 s each on 16 vCPUs (AMD EPYC).", "r²SCAN response to a field in VASP, 4 runs (98 to 103 atoms): 957 to 2,070 s each on 16 vCPUs (AMD EPYC, Intel Xeon).", "r²SCAN+rVV10 force constants in VASP, 4 runs (98 to 103 atoms): 652 to 3,336 s each on 16 vCPUs (AMD EPYC, Intel Xeon).", "r²SCAN+rVV10 elastic constants in VASP, 6 runs (98 to 103 atoms): 709 to 3,607 s each on 16 vCPUs (AMD EPYC, Intel Xeon).", "HSE06 levels in VASP, 4 runs (98 to 103 atoms): 112 to 262 s each on 16 vCPUs (AMD EPYC, Intel Xeon).", "r²SCAN optical spectrum in VASP, 4 runs (98 to 103 atoms): 795 to 1,215 s each on 16 vCPUs (AMD EPYC)."]}